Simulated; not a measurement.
{"material": "amorphous Al₀.₇Nb₀.₃O₁.₈ on monolayer WS₂", "family": "amorphous insulators on monolayer channels", "design": {"channel": "WS2", "host": "Al", "guest": "Nb", "share": 0.3, "nitrogen": 0}, "what": "one periodic stack of amorphous Al₀.₇Nb₀.₃O₁.₈ and monolayer WS₂, with two interfaces", "formula": "Al31Nb13W12H8O83S24", "method": "A stack is periodic, with one perfect trigonal prismatic sheet of 12 formula units between the two faces of a film of the insulator. The film was melted and quenched alone by the learned potential PET-MAD, with every mass set to 25 u, and four hydrogens on each face, which extra anions balance (two H₂O in an oxide). Restraints kept it within 21 Å, the anions apart, and each hydrogen on an anion near its face. That potential, with D3's dispersion, laid the sheet on the film and set the stack's height. Then r²SCAN+rVV10 relaxed its atoms for up to about eight steps at Γ, and r²SCAN at one other k-point lined up the sheet and the film's middle by the potentials at their atoms. The insulator's edges are medians over 6 cells of the glass alone, which PET-MAD quenched and r²SCAN relaxed. They are from PBE0 with 1/ε∞ of exact exchange, in one snapshot of PET-MAD's zero-point and 300 K vibrations. The sheet is cut from the 2H crystal, as r²SCAN+rVV10 relaxes that. Its edges are the free sheet's in HSE06, each moved as spin–orbit coupling moves r²SCAN's. The code is our DFT code, but for the crystal, the spin–orbit shifts and the glass's ε∞, which are VASP's.", "check_against_measurements": {"summary": "This method failed its check, against 20 barriers for holes by photoemission on MoS₂ and WS₂ of one or more layers. A change of insulator was 1.31 eV off (root mean square), where 0.5 was allowed and predicting no change gives 1.28. The values were 1.0 eV off, and the worst, one each of TiO₂ and ZnO, 2.5 eV. Three changes of channel on silica were 0.95 eV off, against 0.57. Six conduction edges by internal photoemission were from 0.4 eV too low to 1.4 eV too high. These figures are from before hydrogen was tethered to the anions in the melt. The channel's gap, which the barrier for electrons subtracts, is unchecked, as are the density, the permittivity and the bonds.", "properties": {}}, "caveats": ["The barriers rest on the dipoles of the film's faces, which the potential and the assumed amount of hydrogen set, and the standard errors leave that out. The potential feels no long-range field, and nothing keeps a film unpolarised. So a stack's barriers are for the film's middle, between faces whose own can differ by 2 eV. An insulator that is grown on a sheet may meet it quite differently, and its screening of the sheet's gap isn't included.", "A stack has a gap if r²SCAN gives it over 0.3 eV at its one k-point. The others are averaged in, and the mean is unsound if they are the majority.", "By our own rule, a cell is partly crystallised if its cations' strongest Bragg peak is over half a perfect crystal's. Glassy ones have 0.15 to 0.4 of it, and some lie between.", "The hybrid's gaps of these glasses can miss those of real films by about 2 eV either way. Silica's is 9.9 eV against a measured 8.9 (Afanas'ev and Stesmans, 2000).", "The quick quench leaves defects in some films, such as molecules of water, or silicon with under four anions."], "against_photoemission": "This very pair wasn't compared. In the check's Al₂O₃ on monolayer WS₂, the barrier for holes is 0.32 eV above one group's measured value. This design may miss by another amount.", "this_stack": {"electron_barrier_ev": 0.026, "hole_barrier_ev": 3.88, "r2scan_gap_at_one_k_point_ev": 1.182}, "mean_of_all_stacks": {"electron_barrier_ev": 0.764, "hole_barrier_ev": 3.139, "percent_with_a_gap": 100.0}, "partly_crystallised": false, "strongest_bragg_peak_of_the_cations": 0.246, "closest_pair_across_without_hydrogen": {"atoms": "S–O", "angstrom": 2.96}, "hydrogens_on_no_anion": 0, "quench_ps": 14.7, "structure_from_learned_potential": {"lattice_angstrom": [[10.97, 0.0, 0.0], [-5.485, 9.5, 0.0], [0.0, 0.0, 26.294]], "sites_fractional": [["W", 0.1664, 0.69, 0.0582], ["S", 0.8329, 0.3548, 0.9994], ["S", 0.8339, 0.3572, 0.1183], ["W", 0.3325, 0.0233, 0.0581], ["S", 0.0002, 0.6898, 0.9985], ["S", 0.9999, 0.6901, 0.1174], ["W", 0.1665, 0.19, 0.0577], ["S", 0.8331, 0.8566, 0.9989], ["S", 0.833, 0.856, 0.1174], ["W", 0.3334, 0.5235, 0.0581], ["S", 0.999, 0.1896, 0.9987], ["S", 0.9999, 0.1892, 0.1176], ["W", 0.5006, 0.8576, 0.0581], ["S", 0.1668, 0.5235, 0.9989], ["S", 0.1671, 0.5241, 0.1175], ["W", 0.4998, 0.3563, 0.0578], ["S", 0.1663, 0.0228, 0.9983], ["S", 0.1662, 0.024, 0.117], ["W", 0.6664, 0.6899, 0.0579], ["S", 0.3338, 0.3573, 0.9985], ["S", 0.3339, 0.3571, 0.1173], ["W", 0.8329, 0.0232, 0.0583], ["S", 0.5, 0.6906, 0.9987], ["S", 0.5003, 0.6912, 0.1169], ["W", 0.6669, 0.19, 0.0593], ["S", 0.3336, 0.8569, 0.9988], ["S", 0.3336, 0.8575, 0.1174], ["W", 0.8344, 0.5227, 0.058], ["S", 0.501, 0.1895, 0.9991], ["S", 0.4985, 0.1901, 0.1175], ["W", 0.0002, 0.8566, 0.0581], ["S", 0.6674, 0.5231, 0.9986], ["S", 0.6676, 0.5232, 0.1168], ["W", 0.0002, 0.3563, 0.0585], ["S", 0.6669, 0.026, 0.9999], ["S", 0.6669, 0.0223, 0.118], ["Al", 0.0271, 0.7838, 0.2663], ["O", 0.573, 0.0662, 0.5918], ["Nb", 0.2271, 0.3276, 0.5028], ["Al", 0.6824, 0.9726, 0.8456], ["Al", 0.7174, 0.2295, 0.4761], ["O", 0.9809, 0.2722, 0.6158], ["O", 0.7666, 0.6878, 0.741], ["O", 0.7675, 0.9993, 0.2588], ["O", 0.771, 0.8892, 0.5574], ["O", 0.1209, 0.4288, 0.5195], ["O", 0.3115, 0.618, 0.232], ["O", 0.0161, 0.5422, 0.668], ["Al", 0.3681, 0.7516, 0.3867], ["O", 0.3438, 0.1486, 0.3571], ["O", 0.0257, 0.1386, 0.5371], ["O", 0.3334, 0.0078, 0.5571], ["O", 0.787, 0.9286, 0.8124], ["O", 0.4649, 0.28, 0.6092], ["Nb", 0.7597, 0.192, 0.6004], ["O", 0.4889, 0.8144, 0.6278], ["O", 0.6156, 0.1301, 0.213], ["Al", 0.1275, 0.979, 0.4833], ["O", 0.0884, 0.8677, 0.6907], ["O", 0.326, 0.8073, 0.7242], ["O", 0.6511, 0.8888, 0.7178], ["O", 0.8387, 0.2981, 0.2851], ["Nb", 0.4187, 0.5883, 0.2815], ["O", 0.0988, 0.6382, 0.5125], ["O", 0.8823, 0.6561, 0.6022], ["Nb", 0.3896, 0.8706, 0.585], ["Al", 0.3764, 0.502, 0.7407], ["Al", 0.0812, 0.0267, 0.6999], ["Al", 0.6618, 0.5998, 0.6852], ["O", 0.2479, 0.1481, 0.5043], ["O", 0.1273, 0.1905, 0.3422], ["Nb", 0.09, 0.1968, 0.6071], ["O", 0.9753, 0.6739, 0.4188], ["O", 0.5245, 0.9226, 0.8063], ["O", 0.8282, 0.9303, 0.359], ["O", 0.0812, 0.0018, 0.4197], ["O", 0.2332, 0.1504, 0.8595], ["O", 0.3561, 0.9062, 0.3708], ["Nb", 0.2117, 0.9697, 0.3772], ["O", 0.3557, 0.643, 0.3372], ["O", 0.4796, 0.6636, 0.7649], ["Al", 0.6549, 0.8633, 0.6477], ["O", 0.6459, 0.9079, 0.9062], ["Nb", 0.5236, 0.5016, 0.4454], ["O", 0.6293, 0.6945, 0.4363], ["O", 0.7849, 0.1559, 0.5226], ["Nb", 0.0303, 0.4426, 0.7392], ["O", 0.22, 0.9047, 0.4529], ["Al", 0.2544, 0.6077, 0.4973], ["O", 0.4712, 0.4846, 0.6866], ["O", 0.9135, 0.0009, 0.7197], ["O", 0.8587, 0.4033, 0.5738], ["Al", 0.8563, 0.4683, 0.2906], ["O", 0.727, 0.1578, 0.8355], ["O", 0.0089, 0.6202, 0.2754], ["O", 0.0264, 0.6368, 0.7521], ["O", 0.3768, 0.7614, 0.5304], ["O", 0.9321, 0.26, 0.7185], ["Al", 0.8569, 0.4944, 0.6324], ["Al", 0.7815, 0.8538, 0.7559], ["O", 0.8651, 0.4003, 0.467], ["O", 0.3536, 0.3675, 0.7811], ["O", 0.4785, 0.2469, 0.7162], ["O", 0.4437, 0.3771, 0.5051], ["Al", 0.5786, 0.0987, 0.7939], ["Al", 0.4776, 0.8136, 0.7524], ["O", 0.2084, 0.1993, 0.6682], ["Al", 0.3124, 0.2889, 0.3434], ["O", 0.7502, 0.2942, 0.6547], ["Al", 0.8481, 0.0352, 0.5155], ["O", 0.7156, 0.7438, 0.6426], ["Al", 0.6622, 0.3059, 0.7132], ["O", 0.2449, 0.6691, 0.434], ["O", 0.8183, 0.4282, 0.3593], ["O", 0.5505, 0.5843, 0.2191], ["O", 0.7728, 0.4057, 0.7701], ["O", 0.2113, 0.4869, 0.7261], ["O", 0.5847, 0.2315, 0.5118], ["O", 0.4768, 0.1658, 0.8144], ["O", 0.9015, 0.218, 0.3795], ["O", 0.6572, 0.1375, 0.7334], ["O", 0.713, 0.4768, 0.2669], ["O", 0.8607, 0.7839, 0.2641], ["Al", 0.9755, 0.46, 0.5222], ["Nb", 0.992, 0.1218, 0.3922], ["Al", 0.542, 0.0204, 0.3785], ["O", 0.1017, 0.8821, 0.3242], ["Al", 0.8531, 0.6017, 0.7737], ["Al", 0.4031, 0.3002, 0.6693], ["Nb", 0.4268, 0.203, 0.5448], ["O", 0.2253, 0.7796, 0.6231], ["O", 0.5521, 0.8706, 0.3989], ["O", 0.8602, 0.6661, 0.8331], ["Al", 0.7075, 0.8623, 0.4115], ["O", 0.3497, 0.5198, 0.4774], ["Al", 0.1204, 0.7206, 0.4542], ["O", 0.0088, 0.989, 0.6257], ["Al", 0.8387, 0.5052, 0.4189], ["Al", 0.7166, 0.1239, 0.262], ["O", 0.4097, 0.4119, 0.3907], ["Al", 0.776, 0.2517, 0.3523], ["Al", 0.6989, 0.6205, 0.2583], ["O", 0.1844, 0.0661, 0.7563], ["O", 0.8324, 0.9948, 0.4515], ["O", 0.7677, 0.0493, 0.6439], ["O", 0.0017, 0.4096, 0.8082], ["Nb", 0.892, 0.8243, 0.5859], ["O", 0.6205, 0.704, 0.2997], ["Nb", 0.3271, 0.1924, 0.7957], ["O", 0.3563, 0.4012, 0.2905], ["O", 0.7257, 0.4844, 0.6779], ["O", 0.653, 0.1663, 0.4155], ["O", 0.1279, 0.8822, 0.2159], ["Al", 0.7916, 0.0859, 0.7127], ["O", 0.1149, 0.2496, 0.4443], ["O", 0.9993, 0.8683, 0.5263], ["O", 0.8215, 0.4266, 0.8839], ["Nb", 0.1513, 0.7439, 0.693], ["O", 0.6302, 0.0966, 0.3236], ["O", 0.6705, 0.4693, 0.4379], ["O", 0.2571, 0.3327, 0.5777], ["Al", 0.7831, 0.8794, 0.294], ["Al", 0.8281, 0.3439, 0.8294], ["H", 0.5127, 0.5089, 0.1946], ["H", 0.6015, 0.2097, 0.2149], ["H", 0.2259, 0.6201, 0.2401], ["H", 0.218, 0.8918, 0.209], ["H", 0.1324, 0.1053, 0.8628], ["H", 0.8681, 0.6136, 0.8612], ["H", 0.6785, 0.843, 0.913], ["H", 0.7349, 0.3873, 0.9026]]}, "structure_after_r2scan": {"lattice_angstrom": [[10.97, 0.0, 0.0], [-5.485, 9.5, 0.0], [0.0, 0.0, 26.294]], "sites_fractional": [["W", 0.2091, 0.7428, 0.0588], ["S", 0.8757, 0.4085, 0.9997], ["S", 0.8766, 0.4097, 0.1193], ["W", 0.3755, 0.0759, 0.0592], ["S", 0.0424, 0.7425, 0.9992], ["S", 0.042, 0.7416, 0.1184], ["W", 0.2088, 0.2419, 0.059], ["S", 0.8755, 0.909, 0.9996], ["S", 0.8761, 0.9094, 0.1191], ["W", 0.3757, 0.5762, 0.0594], ["S", 0.0424, 0.2422, 0.9993], ["S", 0.0423, 0.2424, 0.1188], ["W", 0.5431, 0.9104, 0.0593], ["S", 0.2093, 0.5758, 0.9994], ["S", 0.2083, 0.5761, 0.1184], ["W", 0.5428, 0.4095, 0.0591], ["S", 0.2089, 0.0754, 0.9994], ["S", 0.2087, 0.0757, 0.1188], ["W", 0.709, 0.7428, 0.0594], ["S", 0.3759, 0.4095, 0.9995], ["S", 0.3754, 0.4086, 0.1186], ["W", 0.8756, 0.0759, 0.0591], ["S", 0.5417, 0.7424, 0.0001], ["S", 0.5425, 0.744, 0.1189], ["W", 0.7095, 0.2426, 0.0599], ["S", 0.3766, 0.9099, 0.9994], ["S", 0.3753, 0.9091, 0.1189], ["W", 0.8761, 0.5756, 0.0589], ["S", 0.5431, 0.2427, 0.9996], ["S", 0.542, 0.243, 0.1189], ["W", 0.0424, 0.9089, 0.0592], ["S", 0.7092, 0.5762, 0.9994], ["S", 0.7105, 0.5763, 0.1187], ["W", 0.0424, 0.409, 0.0591], ["S", 0.7093, 0.0776, 0.9998], ["S", 0.7105, 0.0759, 0.119], ["Al", 0.0129, 0.7704, 0.2657], ["O", 0.5631, 0.0549, 0.5937], ["Nb", 0.2093, 0.3063, 0.5031], ["Al", 0.6803, 0.9654, 0.8417], ["Al", 0.7052, 0.2164, 0.4759], ["O", 0.977, 0.2676, 0.6155], ["O", 0.7639, 0.6763, 0.7371], ["O", 0.7538, 0.9877, 0.261], ["O", 0.7532, 0.8838, 0.5653], ["O", 0.1075, 0.4125, 0.5186], ["O", 0.2877, 0.6027, 0.2347], ["O", 0.0128, 0.5268, 0.67], ["Al", 0.3566, 0.7351, 0.387], ["O", 0.3261, 0.1304, 0.3554], ["O", 0.0088, 0.1242, 0.5389], ["O", 0.3243, 0.9863, 0.5548], ["O", 0.782, 0.9238, 0.8055], ["O", 0.4444, 0.26, 0.607], ["Nb", 0.7507, 0.1823, 0.5997], ["O", 0.4883, 0.8016, 0.6246], ["O", 0.5735, 0.0873, 0.2153], ["Al", 0.1039, 0.9577, 0.4823], ["O", 0.1075, 0.8744, 0.6932], ["O", 0.3255, 0.7907, 0.7214], ["O", 0.6508, 0.8776, 0.7115], ["O", 0.8141, 0.2805, 0.2826], ["Nb", 0.4022, 0.5733, 0.2798], ["O", 0.0887, 0.6244, 0.5128], ["O", 0.9024, 0.6561, 0.6067], ["Nb", 0.381, 0.8533, 0.5847], ["Al", 0.3743, 0.4888, 0.7412], ["Al", 0.085, 0.0216, 0.7061], ["Al", 0.6516, 0.584, 0.6835], ["O", 0.2244, 0.1223, 0.5074], ["O", 0.1098, 0.1734, 0.3424], ["Nb", 0.0772, 0.1819, 0.6087], ["O", 0.9627, 0.6577, 0.4196], ["O", 0.5201, 0.9074, 0.8021], ["O", 0.8134, 0.9131, 0.3601], ["O", 0.0651, 0.9849, 0.4186], ["O", 0.2433, 0.1662, 0.8709], ["O", 0.3405, 0.8883, 0.3718], ["Nb", 0.1962, 0.9519, 0.377], ["O", 0.3471, 0.6267, 0.3381], ["O", 0.4874, 0.6539, 0.7604], ["Al", 0.6638, 0.8574, 0.633], ["O", 0.656, 0.9175, 0.904], ["Nb", 0.5061, 0.4813, 0.4439], ["O", 0.6103, 0.6756, 0.4363], ["O", 0.7739, 0.1441, 0.5224], ["Nb", 0.0242, 0.428, 0.7396], ["O", 0.2038, 0.8893, 0.4535], ["Al", 0.2435, 0.5913, 0.4974], ["O", 0.4616, 0.4672, 0.6854], ["O", 0.9114, 0.9868, 0.7149], ["O", 0.8498, 0.3947, 0.5733], ["Al", 0.8357, 0.4523, 0.2886], ["O", 0.7163, 0.1464, 0.831], ["O", 0.9877, 0.603, 0.2717], ["O", 0.0232, 0.6303, 0.7512], ["O", 0.3687, 0.7457, 0.5295], ["O", 0.926, 0.2443, 0.72], ["Al", 0.8571, 0.4834, 0.6334], ["Al", 0.7751, 0.8416, 0.7507], ["O", 0.853, 0.3864, 0.4665], ["O", 0.3609, 0.3599, 0.783], ["O", 0.4735, 0.2293, 0.7122], ["O", 0.4207, 0.3484, 0.5014], ["Al", 0.5653, 0.0815, 0.7903], ["Al", 0.4826, 0.8026, 0.7473], ["O", 0.1987, 0.1844, 0.6703], ["Al", 0.2957, 0.2711, 0.3413], ["O", 0.7518, 0.2856, 0.655], ["Al", 0.8325, 0.0184, 0.5176], ["O", 0.7098, 0.7235, 0.6383], ["Al", 0.655, 0.2927, 0.7109], ["O", 0.2329, 0.6525, 0.4343], ["O", 0.8063, 0.4135, 0.3583], ["O", 0.5355, 0.576, 0.2189], ["O", 0.7657, 0.3961, 0.7666], ["O", 0.207, 0.4715, 0.7301], ["O", 0.5755, 0.2199, 0.5128], ["O", 0.4598, 0.1434, 0.8128], ["O", 0.8843, 0.2008, 0.3782], ["O", 0.6483, 0.123, 0.7304], ["O", 0.6907, 0.4626, 0.2692], ["O", 0.8468, 0.7714, 0.2638], ["Al", 0.9644, 0.4465, 0.5213], ["Nb", 0.9737, 0.1039, 0.3916], ["Al", 0.5264, 0.0053, 0.3794], ["O", 0.0813, 0.857, 0.3264], ["Al", 0.8484, 0.5916, 0.7716], ["Al", 0.3931, 0.2829, 0.6689], ["Nb", 0.411, 0.1813, 0.5435], ["O", 0.2185, 0.7602, 0.623], ["O", 0.539, 0.857, 0.3999], ["O", 0.855, 0.6552, 0.8306], ["Al", 0.6918, 0.8449, 0.4126], ["O", 0.3368, 0.5011, 0.4788], ["Al", 0.1095, 0.7051, 0.4542], ["O", 0.0084, 0.9702, 0.6209], ["Al", 0.8251, 0.4896, 0.4179], ["Al", 0.6922, 0.1041, 0.2613], ["O", 0.3912, 0.3916, 0.3899], ["Al", 0.76, 0.2363, 0.3503], ["Al", 0.6836, 0.6088, 0.2576], ["O", 0.1702, 0.0622, 0.7656], ["O", 0.8158, 0.9758, 0.4535], ["O", 0.7688, 0.045, 0.6416], ["O", 0.9878, 0.4009, 0.8084], ["Nb", 0.8848, 0.8064, 0.5869], ["O", 0.606, 0.6908, 0.2996], ["Nb", 0.3159, 0.1841, 0.8051], ["O", 0.3385, 0.3859, 0.2896], ["O", 0.7169, 0.4708, 0.6738], ["O", 0.637, 0.152, 0.4159], ["O", 0.1281, 0.888, 0.2224], ["Al", 0.7832, 0.0714, 0.711], ["O", 0.0973, 0.2285, 0.4449], ["O", 0.9631, 0.8454, 0.5213], ["O", 0.7788, 0.4067, 0.8788], ["Nb", 0.1502, 0.7346, 0.6938], ["O", 0.6123, 0.0801, 0.3242], ["O", 0.656, 0.4533, 0.4368], ["O", 0.2415, 0.3156, 0.5782], ["Al", 0.7678, 0.8645, 0.2942], ["Al", 0.8111, 0.3318, 0.8275], ["H", 0.4956, 0.5063, 0.1921], ["H", 0.5475, 0.1589, 0.2141], ["H", 0.1951, 0.5922, 0.2398], ["H", 0.218, 0.898, 0.2145], ["H", 0.1501, 0.1311, 0.8844], ["H", 0.8398, 0.598, 0.8604], ["H", 0.6794, 0.8472, 0.9135], ["H", 0.7084, 0.35, 0.9034]]}, "definitions": "The barrier for holes is the channel's valence edge less the insulator's, and that for electrons is the insulator's conduction edge less the channel's. By our own rule, the glass's valence edge passes over one filled level for every 20 anions, which in oxides usually puts it 0.2 to 0.7 eV under the highest, and with nitrogen can put it further. Its conduction edge passes over up to as many empty levels that are spread over fewer than ten atoms.", "run_times": ["r²SCAN and HSE06 on the channel in our DFT code, 2 runs (3 to 12 atoms): 22 to 28 s each on 16 vCPUs (AMD EPYC, Intel Xeon).", "melt, quench and vibrations of the glass with PET-MAD, 6 runs (112 atoms): 2,189 to 4,916 s each on 4 vCPUs (AMD EPYC).", "r²SCAN relaxation of the glass in our DFT code, 6 runs (112 atoms): 214 to 673 s each on 16 vCPUs (AMD EPYC, Intel Xeon).", "levels of the glass in our DFT code, once with HSE06 and twice with dielectric-dependent PBE0, 6 runs (112 atoms): 176 to 560 s each on 16 vCPUs (AMD EPYC, Intel Xeon).", "melt and quench of the film with PET-MAD, 16 runs (135 atoms): 810 to 2,739 s each on 4 vCPUs (AMD EPYC, Intel Xeon).", "relaxation of the sheet on the film with PET-MAD and D3, 16 runs (171 atoms): 274 to 690 s each on 4 vCPUs (AMD EPYC, Intel Xeon).", "r²SCAN+rVV10 relaxation of the stack in our DFT code, 16 runs (171 atoms): 51 to 318 s each on 16 vCPUs (AMD EPYC, Intel Xeon)."]}